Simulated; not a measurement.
{"formula": "C14H21N3OS", "space_group": "P-1", "property": "Bader charges", "method": {"name": "r²SCAN+rVV10, with Bader's analysis of the density", "program": "our DFT code", "known_error": "In our tests on over 100 crystals, our DFT code's and VASP's mean charges of an element differed by 0.01 e in the median, and by about 0.3 e at most, in perchlorates, where our DFT code's match a calculation with all the electrons."}, "notes": ["Sites are numbered by element in the order of the structure's list, and are given only where an element's atoms differ by 0.05 e or more.", "A Bader charge is not an oxidation state: in a salt it's usually smaller, and in an alloy it also counts how the atoms share the space.", "Our own script averages the atoms' charges, and gives any maximum of the density on a bond between two like atoms of a non-metal or metalloid to those atoms.", "The remaining notes are on the crystal's structure and ground state.", "In a crystal of molecules, the gap in r²SCAN+rVV10 was typically 35 to 45% narrower than by G₀W₀ in our tests."], "values": {"mean_charges_e": {"C": 0.15, "H": 0.11, "O": -1.26, "N": -1.02, "S": -0.12}, "charges_of_unlike_sites_e": {"C1": -0.03, "C2": 0.86, "C3": -0.06, "C4": -0.06, "C5": 0.08, "C6": -0.02, "C7": 0.02, "C8": -0.02, "C9": 1.48, "C10": -0.06, "C11": -0.01, "C12": 0.04, "C13": -0.05, "C14": -0.05, "H1": 0.0, "H2": 0.07, "H3": 0.52, "H4": 0.01, "H5": 0.06, "H6": -0.01, "H7": 0.0, "H8": 0.48, "H9": -0.01, "H10": 0.01, "H11": 0.02, "H12": 0.06, "H13": 0.06, "H14": 0.05, "H15": 0.0, "H16": 0.46, "H17": 0.03, "H18": 0.0, "H19": 0.03, "H20": 0.47, "H21": 0.02, "N1": -0.86, "N2": -1.31, "N3": -0.89}, "mean_basin_volumes_Å3": {"C": 9.3, "H": 6.2, "O": 17.5, "N": 13.6, "S": 31.7}}, "structure": {"cell": {"a": 5.495, "b": 10.546, "c": 12.741, "alpha": 97.91, "beta": 98.06, "gamma": 95.67}, "sites": [["C", "2i", 0.0272, 0.1848, 0.4829], ["C", "2i", 0.0869, 0.7837, 0.9602], ["C", "2i", 0.1705, 0.0174, 0.7619], ["C", "2i", 0.1859, 0.1493, 0.7966], ["C", "2i", 0.2374, 0.7853, 0.5464], ["C", "2i", 0.2555, 0.6427, 0.5125], ["C", "2i", 0.3312, 0.8239, 0.6673], ["C", "2i", 0.3458, 0.9661, 0.7047], ["C", "2i", 0.3521, 0.6045, 0.1027], ["C", "2i", 0.3766, 0.2338, 0.7744], ["C", "2i", 0.4014, 0.4663, 0.7379], ["C", "2i", 0.4049, 0.376, 0.8214], ["C", "2i", 0.4501, 0.8167, 0.285], ["C", "2i", 0.4662, 0.9484, 0.3193], ["H", "2i", 0.0446, 0.0834, 0.4575], ["H", "2i", 0.0211, 0.9533, 0.7807], ["H", "2i", 0.0339, 0.5887, 0.9072], ["H", "2i", 0.0897, 0.2067, 0.5695], ["H", "2i", 0.048, 0.1872, 0.8412], ["H", "2i", 0.1538, 0.2426, 0.4438], ["H", "2i", 0.1431, 0.5841, 0.5564], ["H", "2i", 0.2002, 0.9685, 0.0362], ["H", "2i", 0.187, 0.6129, 0.4269], ["H", "2i", 0.2085, 0.7712, 0.7118], ["H", "2i", 0.2228, 0.448, 0.6856], ["H", "2i", 0.2544, 0.3904, 0.8679], ["H", "2i", 0.2981, 0.7529, 0.302], ["H", "2i", 0.3275, 0.986, 0.3638], ["H", "2i", 0.3589, 0.8419, 0.5041], ["H", "2i", 0.4188, 0.8615, 0.0513], ["H", "2i", 0.43, 0.5671, 0.7756], ["H", "2i", 0.446, 0.6203, 0.5282], ["H", "2i", 0.4537, 0.5489, 0.3111], ["H", "2i", 0.4632, 0.3292, 0.0163], ["H", "2i", 0.485, 0.2072, 0.3147], ["O", "2i", 0.1514, 0.5714, 0.1286], ["N", "2i", 0.1628, 0.6652, 0.9404], ["N", "2i", 0.2466, 0.8774, 0.0201], ["N", "2i", 0.3707, 0.6371, 0.0037], ["S", "2i", 0.2018, 0.1936, 0.0949]], "relaxed_in": "r²SCAN+rVV10", "starting_structure": "a measured one from the Crystallography Open Database"}, "ground_state": {"method": "r²SCAN+rVV10", "program": "our DFT code", "energy_above_hull_meV_per_atom": 132, "magnetic_order": "none"}, "notes_on_the_results": {"notes": ["The basins leave out 3% of the cell, where the density is under 0.001 electrons per bohr³."]}, "run_times": {"this_property": ["Our DFT code, r²SCAN+rVV10 single point with Bader charges (80 atoms, 63 k-points): 66 s on 16 vCPUs (Intel Xeon)."]}}